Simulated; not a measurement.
{"formula": "TlBaAsS4", "space_group": "P2_1/m", "property": "lattice thermal conductivity", "of": {"temperature_K": 300}, "method": {"name": "the phonons' Boltzmann equation with three-phonon, four-phonon and isotope scattering, and wave-like tunnelling between branches, on forces from r²SCAN+rVV10", "program": "The DFT code, phono3py 4.13 and FourPhonon 1.3, with our own scripts for the force constants", "known_error": "In our test of r²SCAN near 300 K on 7 crystals with such strongly damped phonons, it was typically a factor of 1.4 from the measured value, and mostly too low."}, "notes": ["The crystal is taken as perfectly ordered, and any mixing of its elements on one kind of site, as in a solid solution, would usually lower the conductivity, and greatly if their masses differ widely.", "The conductivity is a mean over directions, for the perfect lattice as it is at 0 K, whether or not that survives to this temperature.", "The force constants were fitted to the forces in 100 randomly displaced supercells, with Born charges found by perturbation theory with r²SCAN.", "The strongest bonds set the cubic forces' share, which says little of a loosely held atom.", "The carriers' medians are weighted by the heat that each mode carries, and that of the free path needn't be the product of the other two. These medians follow whichever modes still carry the heat, so more scattering can raise them.", "Branches are counted from the lowest at each wavevector.", "The phonons' mesh has 567 wavevectors, and a listed mode's share of the heat is that of all its equivalent wavevectors together. The modes nearest Γ also stand for the longer waves that the mesh misses, so their shares, and those of the lowest frequencies, depend on the mesh. The four-phonon rates are sampled at random, so the lifetime and share of a mode that is scattered mostly that way can be far off.", "Tunnelling between branches is in the conductivity, and is left out of the shares of the heat and of the medians.", "Wavevectors q are in the reciprocal axes of the conventional cell.", "The vibrations are calculated without spin–orbit coupling, which can shift them with such heavy atoms.", "The remaining notes are on the crystal's structure and ground state.", "The gap in r²SCAN+rVV10 is typically 20 to 30% too narrow, by our tests."], "caution": "Some of these results are doubtful; see the notes after them.", "structure": {"cell": {"a": 6.754, "b": 6.775, "c": 8.832, "beta": 107.85}, "sites": [["Tl", "2e", 0.2071, 0.25, 0.4212], ["Ba", "2e", 0.2776, 0.25, 0.9601], ["As", "2e", 0.6887, 0.25, 0.7764], ["S", "2e", 0.8371, 0.25, 0.0358], ["S", "2e", 0.9062, 0.25, 0.6434], ["S", "4f", 0.5159, 0.0042, 0.2766]], "relaxed_in": "r²SCAN+rVV10", "starting_structure": "a calculated one from the Alexandria database"}, "values": {"conductivity_W_per_m_K": 0.48, "conductivity_by_axis_W_per_m_K": {"a": 0.41, "b": 0.6, "c": 0.44}, "principal_conductivities_W_per_m_K": [0.39, 0.44, 0.6], "isotopically_pure_conductivity_W_per_m_K": 0.48, "conductivity_in_100_nm_grains_W_per_m_K": 0.41, "conductivity_by_axis_within_one_100_nm_grain_W_per_m_K": {"a": 0.35, "b": 0.54, "c": 0.35}, "frequency_below_which_heat_is_carried_in_100_nm_grains_cm-1": {"50%": 23, "90%": 222}, "percent_of_heat_by_the_lowest_three_branches_in_100_nm_grains": 60, "lattice_thermal_diffusivity_mm2_per_s": 0.34, "isochoric_heat_capacity_MJ_per_m3_K": 1.39, "heat_carriers": {"median_free_path_nm": 13, "median_speed_km_per_s": 1.3, "median_lifetime_ps": 8.8, "percent_of_heat_capacity_that_carries_half_the_heat": 0.59}, "frequency_below_which_heat_is_carried_cm-1": {"50%": 21, "90%": 206}, "percent_of_heat_by_frequency_cm-1": {"0 to 25": 61, "25 to 50": 14, "50 to 75": 6, "75 to 100": 1, "100 to 125": 3, "125 to 150": 2, "150 to 175": 0, "175 to 200": 1, "200 to 225": 3, "225 to 250": 3, "over 250": 4}, "percent_of_heat_by_branch": {"1": 27, "2": 24, "3": 16, "4": 3, "5": 2, "6": 1, "7 to 42": 27}, "modes_that_carry_the_most_heat": [{"branch": 3, "at": "q = (1/9, 0, 0)", "equivalent_wavevectors": 2, "frequency_cm-1": 14, "speed_km_per_s": 2.7, "lifetime_ps": 26, "percent_of_heat": 3.5}, {"branch": 3, "at": "q = (0, 0, 1/7)", "equivalent_wavevectors": 2, "frequency_cm-1": 14, "speed_km_per_s": 2.5, "lifetime_ps": 29, "percent_of_heat": 3.2}, {"branch": 2, "at": "q = (0, 1/9, 1/7)", "equivalent_wavevectors": 4, "frequency_cm-1": 13, "speed_km_per_s": 1.7, "lifetime_ps": 26, "percent_of_heat": 2.3}, {"branch": 2, "at": "q = (1/9, 1/9, 0)", "equivalent_wavevectors": 4, "frequency_cm-1": 14, "speed_km_per_s": 2.0, "lifetime_ps": 16, "percent_of_heat": 2.2}, {"branch": 1, "at": "q = (0, 1/9, 0)", "equivalent_wavevectors": 2, "frequency_cm-1": 7, "speed_km_per_s": 1.3, "lifetime_ps": 64, "percent_of_heat": 2.2}, {"branch": 3, "at": "q = (1/9, 0, −1/7)", "equivalent_wavevectors": 2, "frequency_cm-1": 22, "speed_km_per_s": 3.0, "lifetime_ps": 12, "percent_of_heat": 2.1}, {"branch": 1, "at": "q = (1/9, 1/9, −1/7)", "equivalent_wavevectors": 4, "frequency_cm-1": 11, "speed_km_per_s": 1.3, "lifetime_ps": 36, "percent_of_heat": 2.0}, {"branch": 2, "at": "q = (1/9, 0, 0)", "equivalent_wavevectors": 2, "frequency_cm-1": 11, "speed_km_per_s": 2.0, "lifetime_ps": 25, "percent_of_heat": 2.0}], "heat_capacity_weighted_anharmonic_linewidth_percent_of_frequency": 6.0, "cubic_forces_at_classical_thermal_displacements_percent_of_harmonic": 19, "four_phonon_percent_of_heat_carrying_phonons_scattering": 23, "tunnelling_percent_of_conductivity": 23}, "ground_state": {"method": "r²SCAN+rVV10", "program": "dft", "energy_above_hull_meV_per_atom": 3, "magnetic_order": "none"}, "notes_on_the_results": {"notes": ["The direction of the lowest principal value lies 20° from the normal to b and c.", "The conductivity would be 31% higher without four-phonon scattering, and unchanged in the relaxation-time approximation.", "Our own correction for the longest sound waves, which phono3py's mesh samples poorly, gives 12% of the conductivity.", "The grains' walls are taken to scatter every phonon. The conductivity in grains includes 0.11 W/(m K) of tunnelling, which was calculated again with the walls' scattering added to the modes' widths. The values by axis within one grain include tunnelling.", "Tunnelling isn't calculated again for the mean values without four-phonon scattering and with one isotope of each element, but is held at 0.11 W/(m K).", "By the fitted force constants, the lowest optical mode at Γ is 28 cm⁻¹, moving the atoms mostly along b, with 62% of its kinetic energy on Tl, 18% on Ba and 13% on S; and the lowest mode of the waves that double the cell, at q = (1/2, 0, 1/2), is 18 cm⁻¹, with 50% of its kinetic energy on Tl, 20% on S, 17% on Ba and 13% on As. Under 40 cm⁻¹ the fit can be off by tens of cm⁻¹, and can hide a weak instability. A mode can be low because its atoms are heavy, so these shares needn't show which atom is held most loosely.", "At 300 K its phonons are strongly damped. Heat then also shifts their frequencies, which is left out, and can change the value by a third or more.", "A separate calculation of its harmonic spectrum, by frozen waves, found no imaginary mode at its own wavevectors."]}, "run_times": {"this_property": ["Drawing of randomly displaced supercells: 1 s on 4 vCPUs (AMD EPYC).", "r²SCAN+rVV10 single point, 104 runs: from 7 s (42 atoms, 2×2×2 k-mesh) to 47 s (70 atoms, 12 k-points) on 16 vCPUs, summing to 32 min.", "r²SCAN DFPT permittivity and Born charges with their ground state (14 atoms, 40 k-points, 90-point k-mesh for the density and further k-points of its own for the field's response): 1.7 min on 16 vCPUs (Intel Xeon).", "phono3py and FourPhonon, phonon Boltzmann transport with three-phonon scattering and randomly sampled four-phonon processes, after a fit of force constants to given forces (14 atoms, 567 three-phonon q-points): 4.6 min on 16 vCPUs (AMD EPYC).", "Together these used 10 vCPU-hours."]}}